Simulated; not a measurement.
{"formula": "PaRuPt2", "space_group": "P4/mmm", "property": "optical response and colour of a metal", "method": {"name": "r²SCAN", "program": "dft", "known_error": "In our tests on 21 metals, its reflectance near 633 nm missed the measured one by 4 percentage points in the median, but by 19 to 28 in copper, TiN and AuAl₂, and in an earlier test by 38 in VN."}, "notes": ["The spectrum is that of independent particles, without local fields or spin–orbit coupling. The free electrons' damping isn't calculated, but taken as 0.1 eV. The transitions between bands are smeared by 0.1 eV, and their lifetimes, which would smooth peaks and dips, are left out.", "A reflectance is a flat surface's at normal incidence, and the colour is that of its mirror reflection in daylight. They and ε are means over polarisations. The film is free-standing and has that mean ε, and the sunlight is AM1.5G. The sphere is far smaller than the wavelength, and a value for a range is a mean over photon energy. The dip is the lowest clear local minimum from 390 to 750 nm, and its place is only rough.", "Correlation, which makes the electrons of a narrow f band heavier, is left out, so the real plasma energies are probably lower. r²SCAN misplaces the f levels of Pa, so the transitions from or to them are unreliable.", "The lowest plasmon is taken as the first energy at which ε₁ rises through zero with an ε₂ under 2, or under 5 if that zero is sharp. The strongest peak of energy loss can lie far higher. Over 8 eV ε₁ often grazes zero, so the plasmon can be many eV wide, and another zero could have counted. Its energy hasn't been tested against measurement.", "The remaining notes are on the crystal's structure and ground state.", "Few compounds of Pa have been made, so a missing competing phase is likelier than usual.", "DFT can miss strong correlation in the 5f bands of protactinium, so the real states at the Fermi level may be quite different."], "values": {"unscreened_plasma_energy_of_free_electrons_eV": 4.65, "least_unscreened_plasma_energy_over_polarisations_eV": 4.47, "polarisation_of_plasmon_and_onset": "along c", "lowest_plasmon_eV": 14.5, "interband_onset_eV": null, "reflectance_percent": {"450 nm": 51, "550 nm": 48, "633 nm": 46, "650 nm": 47}, "permittivity_at_633_nm": {"ε1": 11, "ε2": 18}, "dip_in_reflectance": {"wavelength_nm": 600, "reflectance_percent": 46}, "interband_ε2": {"0.5 eV": 15, "0.75 eV": 23, "1 eV": 26, "1.25 eV": 24, "1.5 eV": 21, "2 eV": 17, "3 eV": 23, "5 eV": 14}, "colour_CIELAB": {"L*": 75, "a*": -1, "b*": -3, "C*": 3}, "sunlight_absorbed_by_an_opaque_piece_percent": 47, "daylight_through_a_10_nm_film_percent": 22, "width_of_hyperbolic_range_eV": 0.0, "absorption_of_a_small_sphere_in_water_um2_per_um3": {"400 to 700 nm": 7.6, "700 to 1350 nm": 4.7}, "mean_interband_ε2_from_800_to_2500_nm": 23}, "structure": {"cell": {"a": 3.996, "c": 4.296}, "sites": [["Pa", "1a", 0, 0, 0], ["Ru", "1c", 0.5, 0.5, 0], ["Pt", "2e", 0, 0.5, 0.5]], "relaxed_in": "r²SCAN", "starting_structure": "a calculated one from the Open Quantum Materials Database"}, "ground_state": {"method": "r²SCAN", "program": "dft", "energy_above_hull_meV_per_atom": 0, "magnetic_order": "none"}, "notes_on_the_results": {"notes": ["The free electrons' plasma energy is 4.65 eV (4.5 across c and 5.0 along c). The plasmon is given for light polarised along c, where the crystal conducts best. That polarisation's ε₁ first rises through zero at 1.18 eV, but with an ε₂ of 23 that is too damped to count as a plasmon. The lowest zero that is sharp, or has little loss, is the plasmon at 14.50 eV.", "Up to 8 eV, the mean ε₂ of the transitions between bands has local peaks of 27 at 1.0 eV and 31 at 3.4 eV. For light polarised along c, the ε₂ of the transitions between bands is already over 1 at 0.3 eV, the lowest energy that is looked at, so no onset is given. A clear window, in which it stays under 1 just above the plasmon, is looked for only where the plasmon lies under 5 eV.", "At 633 nm, depending on the polarisation, it reflects 48% across c and 44% along c, a contrast of 4 points.", "The absorption of a small sphere of it in water has no strong, clear peak between 0.5 and 5 eV, but rises to 35 μm² per μm³ by 5 eV. The sphere's plasmon needs ε₁ near −3.5 and a small ε₂.", "From 0.72 eV to 1.18 eV, ε₁ is negative for one polarisation and positive for another, and that is the widest of several such stretches. But to count as hyperbolic it has to be larger in size than ε₂ in both, and no such range is 0.05 eV wide. Within that stretch it comes nearest at 0.80 eV, where ε is 7.0 + 27i across c and −8.2 + 33i along c."]}, "run_times": {"this_property": ["r²SCAN single point with independent-particle optics (4 atoms, 864 k-points, 81 bands, k·p interpolation between the k-points): 60 s on 4 vCPUs (Intel Xeon)."]}}